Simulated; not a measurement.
{"formula": "Al2SiS", "space_group": "I-42d", "property": "Seebeck coefficient against doping and temperature", "of": {"carriers": "electrons"}, "method": {"name": "Boltzmann equation at a constant relaxation time, on HSE06's bands with spin–orbit coupling, as our own script fitted them to its levels and r²SCAN's", "program": "The DFT code and BoltzTraP2 26.3.1", "known_error": "In our only tests with gaps over 1 eV in r²SCAN, on three oxides and TiCoSb, whose gaps reach 2.2 eV, it fell short of all 14 measured coefficients, typically by a third."}, "notes": ["BoltzTraP2 interpolated the bands from 309 k-points that symmetry leaves distinct, and misses further points near the edges by about 2 meV.", "Each mass is that of one parabolic band with as many electrons and the same conductivity or Seebeck coefficient.", "The values without an axis are for grains of all orientations side by side.", "While one sign of carrier conducts, the coefficient depends on how the relaxation time changes with energy, and not on its length. The second set of values has scattering in proportion to the density of states, which in doped crystals missed measurements by more, nearly always falling short, and sometimes had the wrong sign.", "Doping only moves the Fermi level in the static crystal's bands, which is crude at 10²¹ per cm³. Phonon drag and polarons are left out, and whether the crystal can be so doped or so heated isn't calculated.", "The remaining notes are on the crystal's structure and ground state.", "The gap in r²SCAN is typically 20 to 30% too narrow, by our tests."], "caution": "Some of these results are doubtful; see the notes after them.", "values": {"net_doping_per_cm3": [1e+18, 1e+19, 1e+20, 1e+21], "seebeck_coefficient_microvolt_per_K": {"300 K": [-420, -231, -87, -28], "600 K": [-526, -331, -158, -54], "900 K": [-592, -396, -212, -80]}, "seebeck_coefficient_with_scattering_by_density_of_states_microvolt_per_K": {"300 K": [-360, -176, -49, -11], "600 K": [-459, -265, -98, -22], "900 K": [-517, -321, -140, -34]}, "seebeck_coefficient_by_axis_microvolt_per_K": {"a": {"300 K": [-424, -233, -87, -31], "600 K": [-530, -334, -163, -60], "900 K": [-599, -403, -220, -87]}, "c": {"300 K": [-414, -226, -86, -18], "600 K": [-520, -325, -150, -40], "900 K": [-580, -383, -197, -63]}}, "conductivity_over_relaxation_time_1e18_per_ohm_m_s": {"300 K": [0.071, 0.69, 6.3, 52], "600 K": [0.065, 0.65, 6.2, 51], "900 K": [0.062, 0.61, 6.0, 50]}, "conductivity_over_relaxation_time_by_axis_1e18_per_ohm_m_s": {"a": {"300 K": [0.066, 0.65, 6.0, 57], "600 K": [0.062, 0.62, 6.0, 56], "900 K": [0.06, 0.6, 5.9, 55]}, "c": {"300 K": [0.081, 0.77, 7.0, 43], "600 K": [0.071, 0.71, 6.6, 42], "900 K": [0.065, 0.64, 6.1, 40]}}, "undoped_seebeck_coefficient_microvolt_per_K": {"900 K": -506}, "undoped_seebeck_coefficient_with_scattering_by_density_of_states_microvolt_per_K": {"900 K": -943}, "undoped_seebeck_coefficient_by_axis_microvolt_per_K": {"a": {"900 K": -544}, "c": {"900 K": -441}}, "undoped_conductivity_over_relaxation_time_1e18_per_ohm_m_s": {"900 K": 0.00026}, "undoped_conductivity_over_relaxation_time_by_axis_1e18_per_ohm_m_s": {"a": {"900 K": 0.00025}, "c": {"900 K": 0.00028}}, "undoped_carriers_of_each_sign_per_cm3": {"900 K": 3200000000000000.0}, "fermi_level_above_the_conduction_band_bottom_eV": {"300 K": [-0.06, 0.01, 0.12, 0.44], "600 K": [-0.18, -0.06, 0.1, 0.43], "900 K": [-0.33, -0.15, 0.06, 0.42]}, "conductivity_mass_in_electron_masses": {"300 K": [0.4, 0.41, 0.44, 0.54], "600 K": [0.43, 0.44, 0.46, 0.55], "900 K": [0.46, 0.46, 0.47, 0.57]}, "seebeck_mass_in_electron_masses": {"300 K": [0.57, 0.58, 0.66, 0.92], "600 K": [0.64, 0.65, 0.71, 0.92], "900 K": [0.72, 0.72, 0.76, 0.93]}, "highest_power_factor_over_relaxation_time_1e10_W_per_m_K2_s": {"300 K": 5.0, "600 K": 18, "900 K": 35}, "doping_at_that_power_factor_per_cm3": {"300 K": 3e+20, "600 K": 4e+20, "900 K": 5e+20}, "seebeck_coefficient_at_that_power_factor_microvolt_per_K": {"300 K": -52, "600 K": -91, "900 K": -114}, "with_a_coefficient_of_at_least_100_microvolt_per_K": {"highest_power_factor_over_relaxation_time_1e10_W_per_m_K2_s": {"300 K": 4.8, "600 K": 18}, "doping_at_that_power_factor_per_cm3": {"300 K": 6e+19, "600 K": 3e+20}, "seebeck_coefficient_at_that_power_factor_microvolt_per_K": {"300 K": -112, "600 K": -101}}, "gap_of_these_bands_eV": 1.75}, "structure": {"cell": {"a": 5.545, "c": 11.265}, "sites": [["Al", "8d", 0.2469, 0.25, 0.125], ["Si", "4a", 0, 0, 0], ["S", "4b", 0, 0, 0.5]], "relaxed_in": "r²SCAN", "starting_structure": "a calculated one from the Alexandria database"}, "ground_state": {"method": "r²SCAN", "program": "dft", "energy_above_hull_meV_per_atom": 77, "magnetic_order": "none"}, "notes_on_the_results": {"notes": ["The bands are r²SCAN's, corrected by a fit to HSE06's own levels at 54 k-points. Near the edges the fit misses a point that is left out of it by about 1 meV, on average.", "The bands have a gap of 1.75 eV, against a gap of 1.42 eV in r²SCAN with spin–orbit coupling.", "Within 0.3 eV of their bottom, the conduction bands have minima at a point near k = (0, 0, 0.92) (2 valleys) and at Γ (one valley, 0.19 eV higher). Here k is in the reciprocal axes of the conventional cell. Valleys with a barrier of under 15 meV between them count as one.", "The undoped values hang on the gap, and the coefficient above all on the assumption that electrons and holes have the same relaxation time. At 900 K they hold only for a perfect crystal, since a real one's defects can outnumber so few carriers. At 900 K the coefficient can be tens of μV/K off, since the sums count no state over 18 kT from the Fermi level. At 300 and 600 K the gap is too wide for the sums to give them.", "The highest power factor is sought among the dopings of 10¹⁷ to 10²¹ per cm³ that give the coefficient the carriers' own sign, and leave the Fermi level within 0.5 eV of the gap. At 300 and 600 K its coefficient is under 100 μV/K in size, so the carriers' own conduction of heat would leave a poor thermoelectric."]}, "run_times": {"this_property": ["r²SCAN+SOC single point with band energies, 3 runs (8 atoms, 75 k-points): from 5 s (bands at 30 k-points) to 22 s (bands at 153 k-points) on 16 vCPUs (AMD EPYC), summing to 48 s.", "r²SCAN+SOC single point with band energies, 3 runs (8 atoms, 75 k-points): from 11 s (bands at 8 k-points) to 11 s (bands at 11 k-points) on 4 vCPUs (AMD EPYC), summing to 33 s.", "Gaussian-process model of a hybrid's correction to the bands, 3 runs: 2 s each on 4 vCPUs (Intel Xeon), summing to 6 s.", "HSE06+SOC single point with band energies, 2 runs (8 atoms, 75 k-points, light settings): 57 s (bands at 23 k-points) and 58 s (bands at 19 k-points) on 16 vCPUs (AMD EPYC).", "BoltzTraP2, band interpolation and Boltzmann transport (8 atoms, 18 bands, 309 irreducible k-points): 14 s on 4 vCPUs (Intel Xeon).", "BoltzTraP2, band interpolation and search for valleys (8 atoms, 18 bands, 309 irreducible k-points): 13 s on 4 vCPUs (Intel Xeon).", "Together these used 48 vCPU-minutes."]}}